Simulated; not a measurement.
{"formula": "Ba2La2Cu2Ti2O11", "space_group": "P4/mmm", "property": "band gap", "method": {"name": "HSE06, without phonons or spin–orbit coupling", "program": "dft", "known_error": "In our tests on nine magnetic oxides of copper, HSE06's gap was always wider than the measured one, by 1.4 eV on average."}, "notes": ["Whether the gap is direct is judged in the zone of the magnetic cell, which is twice as large as the crystal's primitive cell and folds its bands.", "Excitations within a partly filled d shell can absorb light far below this gap.", "The remaining notes are on the crystal's structure and ground state.", "r²SCAN can choose the wrong magnetic order, or give one to a crystal that really has none."], "structure": {"cell": {"a": 3.926, "c": 15.903}, "sites": [["Ba", "2g", 0, 0, 0.2657], ["La", "1a", 0, 0, 0], ["La", "1b", 0, 0, 0.5], ["Cu", "2h", 0.5, 0.5, 0.3898], ["Ti", "2h", 0.5, 0.5, 0.1274], ["O", "1c", 0.5, 0.5, 0], ["O", "2h", 0.5, 0.5, 0.2429], ["O", "4i", 0, 0.5, 0.1152], ["O", "4i", 0, 0.5, 0.4004]], "relaxed_in": "r²SCAN", "starting_structure": "a calculated one from the Materials Project"}, "values": {"band_gap_eV": 2.66, "gap_type": "indirect", "least_direct_gap_eV": 3.28, "sizes_of_the_largest_moments_within_atomic_spheres_μB": {"Cu": 0.68}}, "ground_state": {"method": "r²SCAN", "program": "dft", "energy_above_hull_meV_per_atom": 0, "band_gap_eV": 0.46, "magnetic_order": "antiferromagnetic"}, "run_times": {"this_property": ["HSE06 single point with band energies (38 atoms, 16 k-points, bands at 3 k-points, spin-polarised): 63 s on 32 vCPUs (AMD EPYC)."]}}